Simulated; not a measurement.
{"material": "amorphous Be₀.₇Y₀.₃O₁.₁₅ on monolayer MoS₂", "family": "amorphous insulators on monolayer channels", "design": {"channel": "MoS2", "host": "Be", "guest": "Y", "share": 0.3, "nitrogen": 0}, "what": "one periodic stack of amorphous Be₀.₇Y₀.₃O₁.₁₅ and monolayer MoS₂, with two interfaces", "formula": "Be46Mo12Y20H8O80S24", "method": "A stack is periodic, with one perfect trigonal prismatic sheet of 12 formula units between the two faces of a film of the insulator. The film was melted and quenched alone by the learned potential PET-MAD, with every mass set to 25 u, and four hydrogens on each face, which extra anions balance (two H₂O in an oxide). Restraints kept it within 21 Å, the anions apart, and each hydrogen on an anion near its face. That potential, with D3's dispersion, laid the sheet on the film and set the stack's height. Then r²SCAN+rVV10 relaxed its atoms for up to about eight steps at Γ, and r²SCAN at one other k-point lined up the sheet and the film's middle by the potentials at their atoms. The insulator's edges are medians over 6 cells of the glass alone, which PET-MAD quenched and r²SCAN relaxed. They are from PBE0 with 1/ε∞ of exact exchange, in one snapshot of PET-MAD's zero-point and 300 K vibrations. The sheet is cut from the 2H crystal, as r²SCAN+rVV10 relaxes that. Its edges are the free sheet's in HSE06, each moved as spin–orbit coupling moves r²SCAN's. The code is our DFT code, but for the crystal, the spin–orbit shifts and the glass's ε∞, which are VASP's.", "check_against_measurements": {"summary": "This method failed its check, against 20 barriers for holes by photoemission on MoS₂ and WS₂ of one or more layers. A change of insulator was 1.31 eV off (root mean square), where 0.5 was allowed and predicting no change gives 1.28. The values were 1.0 eV off, and the worst, one each of TiO₂ and ZnO, 2.5 eV. Three changes of channel on silica were 0.95 eV off, against 0.57. Six conduction edges by internal photoemission were from 0.4 eV too low to 1.4 eV too high. These figures are from before hydrogen was tethered to the anions in the melt. The channel's gap, which the barrier for electrons subtracts, is unchecked, as are the density, the permittivity and the bonds.", "properties": {}}, "caveats": ["The barriers rest on the dipoles of the film's faces, which the potential and the assumed amount of hydrogen set, and the standard errors leave that out. The potential feels no long-range field, and nothing keeps a film unpolarised. So a stack's barriers are for the film's middle, between faces whose own can differ by 2 eV. An insulator that is grown on a sheet may meet it quite differently, and its screening of the sheet's gap isn't included.", "A stack has a gap if r²SCAN gives it over 0.3 eV at its one k-point. The others are averaged in, and the mean is unsound if they are the majority.", "By our own rule, a cell is partly crystallised if its cations' strongest Bragg peak is over half a perfect crystal's. Glassy ones have 0.15 to 0.4 of it, and some lie between.", "The hybrid's gaps of these glasses can miss those of real films by about 2 eV either way. Silica's is 9.9 eV against a measured 8.9 (Afanas'ev and Stesmans, 2000).", "The quick quench leaves defects in some films, such as molecules of water, or silicon with under four anions."], "this_stack": {"electron_barrier_ev": 3.726, "hole_barrier_ev": 1.131, "r2scan_gap_at_one_k_point_ev": 1.65}, "mean_of_all_stacks": {"electron_barrier_ev": 3.649, "hole_barrier_ev": 1.206, "percent_with_a_gap": 100.0}, "partly_crystallised": false, "strongest_bragg_peak_of_the_cations": 0.108, "closest_pair_across_without_hydrogen": {"atoms": "S–Be", "angstrom": 2.8}, "hydrogens_on_no_anion": 0, "oxygens_with_two_or_more_hydrogens": 0, "quench_ps": 14.7, "structure_from_learned_potential": {"lattice_angstrom": [[11.0, 0.0, 0.0], [-5.5, 9.526, 0.0], [0.0, 0.0, 23.917]], "sites_fractional": [["Mo", 0.1764, 0.6638, 0.0586], ["S", 0.8445, 0.3313, 0.9932], ["S", 0.8454, 0.3328, 0.1238], ["Mo", 0.3449, 0.9981, 0.0588], ["S", 0.0107, 0.6642, 0.9934], ["S", 0.0109, 0.6641, 0.1235], ["Mo", 0.1788, 0.1642, 0.0582], ["S", 0.8444, 0.8306, 0.9937], ["S", 0.8444, 0.8301, 0.1239], ["Mo", 0.3444, 0.4985, 0.0583], ["S", 0.0107, 0.164, 0.994], ["S", 0.0113, 0.1624, 0.1221], ["Mo", 0.5122, 0.8316, 0.0593], ["S", 0.1774, 0.4986, 0.9932], ["S", 0.1789, 0.5, 0.1233], ["Mo", 0.5118, 0.3332, 0.0587], ["S", 0.179, 0.9973, 0.9938], ["S", 0.178, 0.9979, 0.1236], ["Mo", 0.6782, 0.6642, 0.0587], ["S", 0.3449, 0.331, 0.9937], ["S", 0.3443, 0.3321, 0.1234], ["Mo", 0.8441, 0.996, 0.059], ["S", 0.5127, 0.6664, 0.9938], ["S", 0.5112, 0.6643, 0.1239], ["Mo", 0.6797, 0.1658, 0.0589], ["S", 0.3439, 0.8304, 0.9948], ["S", 0.3436, 0.8309, 0.1238], ["Mo", 0.8441, 0.498, 0.0584], ["S", 0.5125, 0.1669, 0.994], ["S", 0.5118, 0.1662, 0.1235], ["Mo", 0.0107, 0.8301, 0.0585], ["S", 0.6775, 0.4984, 0.9935], ["S", 0.6779, 0.4983, 0.1236], ["Mo", 0.0114, 0.3322, 0.0583], ["S", 0.6803, 0.9985, 0.995], ["S", 0.6789, 0.999, 0.1242], ["O", 0.8604, 0.8001, 0.6338], ["Y", 0.5317, 0.1284, 0.6756], ["Be", 0.5878, 0.0262, 0.7749], ["Be", 0.8119, 0.6106, 0.5346], ["O", 0.598, 0.7792, 0.536], ["O", 0.0623, 0.7648, 0.316], ["O", 0.552, 0.6751, 0.6418], ["O", 0.1412, 0.7987, 0.4817], ["Be", 0.4566, 0.088, 0.3638], ["O", 0.6233, 0.1938, 0.474], ["Be", 0.7804, 0.6308, 0.628], ["Be", 0.8599, 0.5424, 0.8175], ["O", 0.1254, 0.9151, 0.5958], ["O", 0.0749, 0.8692, 0.7026], ["Be", 0.1939, 0.5579, 0.3199], ["O", 0.6588, 0.5708, 0.5717], ["O", 0.4159, 0.6521, 0.4411], ["Y", 0.9987, 0.2005, 0.5903], ["O", 0.1588, 0.3867, 0.6352], ["O", 0.4425, 0.22, 0.3751], ["O", 0.4453, 0.9058, 0.6359], ["O", 0.3358, 0.9414, 0.3493], ["Y", 0.4351, 0.8034, 0.3687], ["Be", 0.5935, 0.0647, 0.4383], ["Y", 0.8503, 0.3146, 0.4995], ["Be", 0.4454, 0.2687, 0.3034], ["O", 0.2018, 0.4425, 0.792], ["Be", 0.1783, 0.0034, 0.8794], ["Be", 0.3492, 0.2973, 0.3865], ["O", 0.7067, 0.5557, 0.6843], ["O", 0.9624, 0.1872, 0.8511], ["O", 0.799, 0.1293, 0.6356], ["Y", 0.2869, 0.1475, 0.5714], ["O", 0.2837, 0.8096, 0.7557], ["O", 0.8803, 0.5137, 0.7526], ["Y", 0.0062, 0.6042, 0.4235], ["Be", 0.8079, 0.932, 0.3386], ["Be", 0.7595, 0.3855, 0.2698], ["Be", 0.6011, 0.6093, 0.6893], ["O", 0.7378, 0.396, 0.8539], ["Y", 0.8354, 0.1996, 0.3523], ["Be", 0.9166, 0.0369, 0.8738], ["O", 0.4983, 0.3073, 0.5292], ["O", 0.5972, 0.0861, 0.3746], ["Y", 0.2204, 0.8121, 0.6471], ["Y", 0.6077, 0.3849, 0.4414], ["Be", 0.9231, 0.843, 0.6932], ["O", 0.889, 0.055, 0.2903], ["O", 0.0508, 0.0256, 0.8798], ["Be", 0.4245, 0.5107, 0.3092], ["Y", 0.1377, 0.195, 0.2954], ["O", 0.6278, 0.1883, 0.5839], ["O", 0.3559, 0.3503, 0.3209], ["O", 0.4214, 0.3402, 0.6268], ["O", 0.1162, 0.1238, 0.6428], ["O", 0.9126, 0.3725, 0.5876], ["O", 0.6369, 0.8508, 0.3306], ["Be", 0.9632, 0.8082, 0.5845], ["O", 0.7391, 0.5252, 0.3723], ["Be", 0.7762, 0.2681, 0.6223], ["O", 0.1397, 0.6138, 0.5902], ["Y", 0.1831, 0.2519, 0.8432], ["O", 0.7318, 0.3231, 0.6761], ["O", 0.0518, 0.0009, 0.4635], ["O", 0.7566, 0.9269, 0.8666], ["O", 0.0826, 0.3508, 0.3337], ["O", 0.5334, 0.9958, 0.8932], ["Y", 0.5457, 0.186, 0.8548], ["Be", 0.535, 0.1831, 0.5301], ["Be", 0.9737, 0.8247, 0.3471], ["Y", 0.2629, 0.3148, 0.6881], ["O", 0.812, 0.5017, 0.4908], ["O", 0.9033, 0.6186, 0.5947], ["O", 0.0119, 0.5922, 0.8433], ["Be", 0.8606, 0.1711, 0.8045], ["O", 0.8454, 0.3129, 0.2774], ["Be", 0.7879, 0.1025, 0.6983], ["O", 0.8204, 0.7896, 0.3319], ["Y", 0.7974, 0.8972, 0.4756], ["O", 0.3902, 0.0288, 0.5303], ["O", 0.239, 0.6264, 0.6849], ["Y", 0.5853, 0.9739, 0.5611], ["Y", 0.242, 0.9901, 0.7711], ["O", 0.1674, 0.2277, 0.5269], ["Be", 0.0232, 0.8426, 0.4732], ["Be", 0.147, 0.7197, 0.8601], ["O", 0.344, 0.7692, 0.5218], ["O", 0.9417, 0.7655, 0.4134], ["Be", 0.6644, 0.7315, 0.3158], ["O", 0.095, 0.5536, 0.2728], ["O", 0.8169, 0.6642, 0.8326], ["O", 0.1054, 0.5081, 0.4884], ["O", 0.6086, 0.3518, 0.2861], ["Y", 0.206, 0.4518, 0.4192], ["O", 0.6723, 0.6852, 0.4328], ["O", 0.6332, 0.0118, 0.7157], ["O", 0.3217, 0.1512, 0.2651], ["Be", 0.3671, 0.8015, 0.8076], ["O", 0.3088, 0.0605, 0.6724], ["Be", 0.1832, 0.5328, 0.6337], ["Be", 0.6534, 0.4921, 0.3179], ["O", 0.8969, 0.7812, 0.5221], ["O", 0.1843, 0.8742, 0.8578], ["Be", 0.9844, 0.0739, 0.7458], ["Be", 0.1892, 0.9117, 0.3344], ["Be", 0.142, 0.1597, 0.471], ["Be", 0.7826, 0.6794, 0.393], ["Be", 0.1413, 0.9959, 0.6567], ["Be", 0.6412, 0.9708, 0.8549], ["O", 0.3521, 0.5941, 0.3201], ["O", 0.1883, 0.6234, 0.379], ["Be", 0.1958, 0.6332, 0.5274], ["Be", 0.0459, 0.0451, 0.3994], ["O", 0.8782, 0.9117, 0.7402], ["O", 0.1491, 0.1479, 0.7589], ["O", 0.9047, 0.361, 0.4136], ["O", 0.5277, 0.8631, 0.8017], ["Be", 0.0178, 0.6338, 0.28], ["Be", 0.0169, 0.3871, 0.272], ["Y", 0.0984, 0.5607, 0.7645], ["Be", 0.28, 0.5448, 0.841], ["O", 0.5479, 0.6372, 0.745], ["Be", 0.7714, 0.4628, 0.7055], ["O", 0.829, 0.0994, 0.5205], ["O", 0.86, 0.5516, 0.2554], ["Be", 0.4699, 0.7649, 0.489], ["O", 0.5834, 0.5794, 0.2995], ["Be", 0.2891, 0.8767, 0.5076], ["O", 0.7052, 0.1192, 0.8197], ["O", 0.3183, 0.1434, 0.8544], ["Be", 0.6055, 0.6827, 0.5819], ["O", 0.0823, 0.3111, 0.2332], ["Y", 0.7175, 0.7765, 0.7996], ["Be", 0.5145, 0.5926, 0.433], ["Be", 0.9746, 0.5311, 0.5898], ["O", 0.273, 0.6824, 0.8483], ["O", 0.8856, 0.0252, 0.3928], ["O", 0.9073, 0.162, 0.743], ["Be", 0.533, 0.4122, 0.5794], ["O", 0.5624, 0.9217, 0.4599], ["Y", 0.4742, 0.7737, 0.7024], ["O", 0.1805, 0.22, 0.4093], ["O", 0.4825, 0.0958, 0.7717], ["O", 0.4335, 0.4324, 0.425], ["O", 0.0976, 0.9905, 0.3473], ["O", 0.3419, 0.4755, 0.8782], ["H", 0.846, 0.044, 0.2543], ["H", 0.3402, 0.1012, 0.2368], ["H", 0.0633, 0.3009, 0.194], ["H", 0.8188, 0.6079, 0.2457], ["H", 0.8012, 0.4014, 0.8831], ["H", 0.389, 0.5143, 0.9129], ["H", 0.4592, 0.9228, 0.9149], ["H", 0.8825, 0.7159, 0.8621]]}, "structure_after_r2scan": {"lattice_angstrom": [[11.0, 0.0, 0.0], [-5.5, 9.526, 0.0], [0.0, 0.0, 23.917]], "sites_fractional": [["Mo", 0.1831, 0.6552, 0.0614], ["S", 0.8502, 0.3221, 0.9958], ["S", 0.851, 0.3226, 0.1269], ["Mo", 0.3511, 0.9892, 0.0614], ["S", 0.0165, 0.6547, 0.9956], ["S", 0.0173, 0.656, 0.1267], ["Mo", 0.1846, 0.155, 0.0607], ["S", 0.8499, 0.8204, 0.9953], ["S", 0.8508, 0.8214, 0.1266], ["Mo", 0.3494, 0.4886, 0.0614], ["S", 0.017, 0.1556, 0.9958], ["S", 0.0161, 0.1515, 0.1245], ["Mo", 0.5174, 0.8225, 0.0617], ["S", 0.1827, 0.4887, 0.9959], ["S", 0.1835, 0.4895, 0.1266], ["Mo", 0.5171, 0.3232, 0.0623], ["S", 0.1851, 0.9886, 0.9957], ["S", 0.1838, 0.9884, 0.1263], ["Mo", 0.684, 0.6551, 0.0615], ["S", 0.3511, 0.3223, 0.9962], ["S", 0.3489, 0.3221, 0.1271], ["Mo", 0.8494, 0.9866, 0.0607], ["S", 0.5175, 0.6561, 0.9963], ["S", 0.5168, 0.6551, 0.1268], ["Mo", 0.6845, 0.1557, 0.0616], ["S", 0.3498, 0.8214, 0.9967], ["S", 0.3502, 0.822, 0.1269], ["Mo", 0.8504, 0.4889, 0.0615], ["S", 0.5184, 0.1587, 0.9967], ["S", 0.5175, 0.1557, 0.1271], ["Mo", 0.0172, 0.8217, 0.0608], ["S", 0.6833, 0.4885, 0.9963], ["S", 0.6842, 0.4894, 0.1273], ["Mo", 0.017, 0.3223, 0.0612], ["S", 0.6842, 0.989, 0.9966], ["S", 0.6848, 0.9888, 0.127], ["O", 0.859, 0.8032, 0.6327], ["Y", 0.5307, 0.13, 0.6742], ["Be", 0.5892, 0.0309, 0.7751], ["Be", 0.8113, 0.6127, 0.5341], ["O", 0.5947, 0.7786, 0.5353], ["O", 0.0592, 0.7686, 0.313], ["O", 0.5506, 0.6753, 0.6422], ["O", 0.1397, 0.8028, 0.4805], ["Be", 0.453, 0.0906, 0.3628], ["O", 0.6207, 0.1953, 0.4727], ["Be", 0.7807, 0.6337, 0.6276], ["Be", 0.8665, 0.5478, 0.8152], ["O", 0.1261, 0.917, 0.5954], ["O", 0.0722, 0.8704, 0.7022], ["Be", 0.1883, 0.5555, 0.3192], ["O", 0.6585, 0.5721, 0.5721], ["O", 0.4119, 0.6536, 0.4399], ["Y", 0.9977, 0.2037, 0.5899], ["O", 0.1595, 0.3889, 0.6356], ["O", 0.4391, 0.2227, 0.3736], ["O", 0.4441, 0.9077, 0.636], ["O", 0.3324, 0.9442, 0.3472], ["Y", 0.4299, 0.8041, 0.367], ["Be", 0.5898, 0.0657, 0.4371], ["Y", 0.8459, 0.3143, 0.4992], ["Be", 0.4403, 0.2711, 0.3012], ["O", 0.2105, 0.4439, 0.7903], ["Be", 0.1783, 0.0024, 0.8787], ["Be", 0.3461, 0.3002, 0.385], ["O", 0.7108, 0.5612, 0.6851], ["O", 0.9647, 0.1901, 0.8521], ["O", 0.7993, 0.1321, 0.636], ["Y", 0.2852, 0.1499, 0.57], ["O", 0.2848, 0.812, 0.7557], ["O", 0.8864, 0.5146, 0.7507], ["Y", 0.0038, 0.6053, 0.4236], ["Be", 0.8047, 0.9343, 0.3376], ["Be", 0.7563, 0.3895, 0.2691], ["Be", 0.6045, 0.6145, 0.6903], ["O", 0.7329, 0.4069, 0.8521], ["Y", 0.831, 0.2011, 0.3519], ["Be", 0.918, 0.0401, 0.8751], ["O", 0.4977, 0.3094, 0.529], ["O", 0.5937, 0.0882, 0.3736], ["Y", 0.2185, 0.8123, 0.6477], ["Y", 0.6031, 0.3862, 0.4412], ["Be", 0.921, 0.8462, 0.6922], ["O", 0.8845, 0.0566, 0.289], ["O", 0.0514, 0.0261, 0.8821], ["Be", 0.4213, 0.5146, 0.3076], ["Y", 0.1332, 0.1984, 0.2957], ["O", 0.6283, 0.1896, 0.5825], ["O", 0.3526, 0.3542, 0.3194], ["O", 0.4221, 0.339, 0.6272], ["O", 0.1147, 0.1246, 0.6421], ["O", 0.9123, 0.374, 0.5867], ["O", 0.6341, 0.8537, 0.3298], ["Be", 0.9638, 0.8115, 0.5837], ["O", 0.7345, 0.5245, 0.371], ["Be", 0.7757, 0.2696, 0.6213], ["O", 0.1399, 0.6156, 0.5907], ["Y", 0.1845, 0.2518, 0.8425], ["O", 0.7304, 0.3252, 0.675], ["O", 0.0483, 0.0031, 0.4624], ["O", 0.7575, 0.9316, 0.8681], ["O", 0.0832, 0.3589, 0.3319], ["O", 0.5367, 0.003, 0.896], ["Y", 0.5472, 0.1914, 0.8532], ["Be", 0.5335, 0.1845, 0.5292], ["Be", 0.9702, 0.8258, 0.3458], ["Y", 0.262, 0.3138, 0.6877], ["O", 0.8094, 0.5034, 0.49], ["O", 0.904, 0.6212, 0.5942], ["O", 0.0143, 0.5884, 0.843], ["Be", 0.8628, 0.1764, 0.8055], ["O", 0.8415, 0.3156, 0.2767], ["Be", 0.7884, 0.107, 0.6988], ["O", 0.817, 0.7916, 0.3306], ["Y", 0.7941, 0.899, 0.4746], ["O", 0.3884, 0.0314, 0.53], ["O", 0.2423, 0.6289, 0.6851], ["Y", 0.5837, 0.9746, 0.5602], ["Y", 0.2415, 0.9907, 0.7695], ["O", 0.1661, 0.2308, 0.5256], ["Be", 0.0209, 0.8448, 0.472], ["Be", 0.1486, 0.7173, 0.8594], ["O", 0.3426, 0.7721, 0.5214], ["O", 0.9387, 0.7665, 0.412], ["Be", 0.6612, 0.7344, 0.3146], ["O", 0.093, 0.5558, 0.2707], ["O", 0.8395, 0.6814, 0.8278], ["O", 0.1038, 0.5113, 0.4887], ["O", 0.6039, 0.3544, 0.2839], ["Y", 0.2013, 0.4536, 0.4194], ["O", 0.6689, 0.6855, 0.4316], ["O", 0.6336, 0.0151, 0.7161], ["O", 0.3154, 0.1555, 0.2626], ["Be", 0.3685, 0.8044, 0.8074], ["O", 0.307, 0.0618, 0.6737], ["Be", 0.1858, 0.5355, 0.6337], ["Be", 0.6475, 0.493, 0.317], ["O", 0.8956, 0.7834, 0.5214], ["O", 0.1809, 0.8707, 0.8583], ["Be", 0.9839, 0.0774, 0.7452], ["Be", 0.1853, 0.9141, 0.3327], ["Be", 0.1386, 0.1621, 0.4696], ["Be", 0.7789, 0.6793, 0.392], ["Be", 0.1411, 0.9975, 0.6562], ["Be", 0.6418, 0.9756, 0.8556], ["O", 0.3495, 0.5986, 0.3176], ["O", 0.1836, 0.6241, 0.378], ["Be", 0.1957, 0.6353, 0.5278], ["Be", 0.0433, 0.0472, 0.3983], ["O", 0.8763, 0.916, 0.7392], ["O", 0.1477, 0.1481, 0.7591], ["O", 0.906, 0.3614, 0.4135], ["O", 0.5292, 0.8703, 0.8035], ["Be", 0.0159, 0.6361, 0.2781], ["Be", 0.0127, 0.3892, 0.2711], ["Y", 0.1024, 0.5592, 0.7635], ["Be", 0.2853, 0.5452, 0.8399], ["O", 0.5538, 0.6448, 0.7463], ["Be", 0.7748, 0.4658, 0.7044], ["O", 0.8261, 0.0988, 0.5205], ["O", 0.8576, 0.5546, 0.2536], ["Be", 0.4674, 0.7666, 0.488], ["O", 0.5803, 0.5823, 0.2981], ["Be", 0.287, 0.8793, 0.5071], ["O", 0.7068, 0.125, 0.8203], ["O", 0.3174, 0.1419, 0.8544], ["Be", 0.6036, 0.6834, 0.5817], ["O", 0.0716, 0.3081, 0.2308], ["Y", 0.7223, 0.7812, 0.8008], ["Be", 0.5105, 0.5939, 0.432], ["Be", 0.9747, 0.5329, 0.5891], ["O", 0.2762, 0.682, 0.8474], ["O", 0.8832, 0.0292, 0.3916], ["O", 0.9084, 0.1673, 0.7438], ["Be", 0.5336, 0.4129, 0.5797], ["O", 0.5606, 0.9235, 0.4591], ["Y", 0.4764, 0.7776, 0.7022], ["O", 0.176, 0.2218, 0.4074], ["O", 0.4824, 0.0991, 0.7713], ["O", 0.4291, 0.4334, 0.4244], ["O", 0.0936, 0.9923, 0.3461], ["O", 0.3408, 0.4732, 0.8796], ["H", 0.8369, 0.0449, 0.254], ["H", 0.3285, 0.0924, 0.2391], ["H", 0.0128, 0.2626, 0.1992], ["H", 0.8169, 0.6134, 0.2478], ["H", 0.7906, 0.4215, 0.8849], ["H", 0.3855, 0.5147, 0.9145], ["H", 0.4543, 0.9244, 0.9119], ["H", 0.9228, 0.745, 0.8488]]}, "definitions": "The barrier for holes is the channel's valence edge less the insulator's, and that for electrons is the insulator's conduction edge less the channel's. By our own rule, the glass's valence edge passes over one filled level for every 20 anions, which in oxides usually puts it 0.2 to 0.7 eV under the highest, and with nitrogen can put it further. Its conduction edge passes over up to as many empty levels that are spread over fewer than ten atoms.", "run_times": ["r²SCAN and HSE06 on the channel in our DFT code, 2 runs (3 to 12 atoms): 8 to 30 s each on 16 vCPUs (AMD EPYC, Intel Xeon).", "melt, quench and vibrations of the glass with PET-MAD, 6 runs (129 atoms): 2,192 to 3,341 s each on 4 vCPUs (AMD EPYC).", "r²SCAN relaxation of the glass in our DFT code, 6 runs (129 atoms): 73 to 225 s each on 16 vCPUs (AMD EPYC, Intel Xeon).", "levels of the glass in our DFT code, once with HSE06 and twice with dielectric-dependent PBE0, 6 runs (129 atoms): 179 to 435 s each on 16 vCPUs (AMD EPYC, Intel Xeon).", "melt and quench of the film with PET-MAD, 16 runs (154 atoms): 1,978 to 3,199 s each on 4 vCPUs (AMD EPYC).", "relaxation of the sheet on the film with PET-MAD and D3, 16 runs (190 atoms): 588 to 1,323 s each on 4 vCPUs (AMD EPYC).", "r²SCAN+rVV10 relaxation of the stack in our DFT code, 16 runs (190 atoms): 67 to 285 s each on 16 vCPUs (AMD EPYC)."]}